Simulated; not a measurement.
{"series": "Loss of dmpd from Ru(dmpd)Z as a radical, in the gas", "what_changes": "the ligand Z, which stays", "about": "These values are gathered from the members' own records, and the series may have further members that aren't given here. A pair of members is compared in the methods that have both. The methods disagree on it if two put it in opposite orders, each by more than any stated margin, and it's otherwise too close to tell if one is within that margin. Signs are counted likewise. A percentage is null where the mean size is within the margin. Agreement between methods doesn't show that they're right.", "quantities": [{"quantity": "the reaction's enthalpy at 298 K, in kJ/mol", "methods_and_checks": ["Single points, in Gaussian bases, on PBE0-D3(BJ) structures, with shared vibrational and spin–orbit terms. CCSD(T) is in a triple-zeta basis, with MP2's correction to quadruple zeta. A member may never have been made. The check that follows covers only the members that are marked as within it. On 30 measured transition metals' bond enthalpies (nearly all to F, Cl or methyl, and none of them to Zr or Hf), ωB97M-V is off by a mean of 18 kJ/mol (4.8%), and passes the marks that were set beforehand."], "members": [{"member": "RuCp(dmpd) (Z = Cp)", "note": "ωB97M-V's reaction energy is 39 kJ/mol below CCSD(T)'s 556 (both electronic), so the main value is unsure. Its own record has more doubts.", "ωB97M-V": 500.0, "PBE0-D3(BJ)": 496.5, "r²SCAN-D4": 498.7, "ωB97M(2)": 557.6, "CCSD(T)": 538.6}, {"member": "Ru(MeCp)(dmpd) (Z = MeCp, methylcyclopentadienyl)", "note": "ωB97M-V's reaction energy is 37 kJ/mol below CCSD(T)'s 555 (both electronic), so the main value is unsure. Its own record has more doubts.", "ωB97M-V": 501.9, "PBE0-D3(BJ)": 496.0, "r²SCAN-D4": 496.3, "ωB97M(2)": 557.9, "CCSD(T)": 538.7}, {"member": "Ru(EtCp)(dmpd) (Z = EtCp, ethylcyclopentadienyl)", "note": "ωB97M-V's reaction energy is 36 kJ/mol below CCSD(T)'s 558 (both electronic), so the main value is unsure. Its own record has more doubts.", "ωB97M-V": 505.6, "PBE0-D3(BJ)": 499.1, "r²SCAN-D4": 499.0, "ωB97M(2)": 561.2, "CCSD(T)": 541.7}, {"member": "Ru(dmpd)2 (Z = dmpd, 2,4-dimethylpentadienyl)", "note": "ωB97M-V's reaction energy is 32 kJ/mol below CCSD(T)'s 513 (both electronic), so the main value is unsure. Its own record has more doubts.", "ωB97M-V": 465.4, "PBE0-D3(BJ)": 449.7, "r²SCAN-D4": 444.6, "ωB97M(2)": 521.7, "CCSD(T)": 497.2}], "agreement": {"margin": 4.0, "all methods": {"on_each_member's_sign": {"agree": 4, "disagree": 0}, "on_each_pair's_order": {"agree": 3, "disagree": 0, "too_close_to_tell": 3}}, "PBE0-D3(BJ) against ωB97M-V": {"on_each_member's_sign": {"agree": 4, "disagree": 0}, "on_each_pair's_order": {"agree": 3, "disagree": 0, "too_close_to_tell": 3}, "mean_difference": -7.9, "mean_absolute_difference_as_percent_of_the_mean_size": 1.6, "mean_absolute_difference_in_changes_between_members_as_percent_of_their_mean_size": 30.4}, "r²SCAN-D4 against ωB97M-V": {"on_each_member's_sign": {"agree": 4, "disagree": 0}, "on_each_pair's_order": {"agree": 3, "disagree": 0, "too_close_to_tell": 3}, "mean_difference": -8.57, "mean_absolute_difference_as_percent_of_the_mean_size": 1.7, "mean_absolute_difference_in_changes_between_members_as_percent_of_their_mean_size": 48.6}, "ωB97M(2) against ωB97M-V": {"on_each_member's_sign": {"agree": 4, "disagree": 0}, "on_each_pair's_order": {"agree": 3, "disagree": 0, "too_close_to_tell": 3}, "mean_difference": 56.4, "mean_absolute_difference_as_percent_of_the_mean_size": 11.4, "mean_absolute_difference_in_changes_between_members_as_percent_of_their_mean_size": 5.1}, "CCSD(T) against ωB97M-V": {"on_each_member's_sign": {"agree": 4, "disagree": 0}, "on_each_pair's_order": {"agree": 3, "disagree": 0, "too_close_to_tell": 3}, "mean_difference": 35.8, "mean_absolute_difference_as_percent_of_the_mean_size": 7.3, "mean_absolute_difference_in_changes_between_members_as_percent_of_their_mean_size": 17.2}}}]}